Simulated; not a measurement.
{"formula": "Sb6O5F8", "space_group": "P1", "property": "piezoelectric response", "method": {"name": "r²SCAN+rVV10, from the Berry phases and stresses of strained cells, the Born charges and the vibrations at Γ, at 0 K, with the response to a field in r²SCAN", "program": "dft", "known_error": "In our tests of r²SCAN on three crystals like wurtzite, d₃₃ was 2 to 20% from the measured one, and a soft crystal's coefficients, or those whose electrons' and atoms' parts largely cancel, can be much further off."}, "notes": ["The coefficients are the independent ones of one domain, in Voigt's notation, with x along a and y in the plane of a and b. e is for a held strain, and d for a free crystal. Both change sign in the inverted crystal.", "The values leave out spin–orbit coupling.", "The remaining notes are on the crystal's structure and ground state.", "The gap in r²SCAN+rVV10 is typically 20 to 30% too narrow, by our tests."], "caution": "Some of these results are doubtful; see the notes after them.", "values": {"largest_longitudinal_e_C_per_m2": 1.51, "largest_longitudinal_d_pC_per_N": null, "largest_shear_d_pC_per_N": null, "size_of_hydrostatic_d_pC_per_N": 32.1, "largest_longitudinal_g_mV_m_per_N": null, "largest_thickness_coupling_k2_percent": 42.1, "largest_shear_thickness_coupling_k2_percent": null, "largest_clamped_film_e31f_C_per_m2": null, "largest_harvesting_figure_GPa": null, "e_C_per_m2": {"e11": -1.0, "e12": -0.33, "e13": -0.3, "e14": -0.15, "e15": -0.52, "e16": -0.01, "e21": 0.0, "e22": -0.26, "e23": -0.1, "e24": -0.24, "e25": -0.08, "e26": -0.2, "e31": -0.45, "e32": -0.21, "e33": -1.01, "e34": -0.26, "e35": -0.17, "e36": 0.09}, "d_pC_per_N": null}, "structure": {"cell": {"a": 4.159, "b": 5.947, "c": 13.111, "alpha": 83.32, "beta": 86.01, "gamma": 87.27}, "sites": [["Sb", "1a", 0, 0, 0], ["Sb", "1a", 0.0395, 1.0532, 0.2966], ["Sb", "1a", 0.4581, 0.4065, 0.8203], ["Sb", "1a", 0.5528, 0.3713, 0.142], ["Sb", "1a", 0.5599, 0.5384, 0.4972], ["Sb", "1a", 0.9662, 0.9947, 0.6958], ["O", "1a", 0.0618, 0.2623, 0.1582], ["O", "1a", 0.1014, 0.2141, 0.8782], ["O", "1a", 0.5921, 0.195, 0.722], ["O", "1a", 0.5546, 0.0978, 0.2433], ["O", "1a", 0.6017, 0.1884, 0.0221], ["F", "1a", 0.0708, 0.7775, 0.2305], ["F", "1a", 0.1358, 0.5195, 0.719], ["F", "1a", 0.0448, 0.5969, 0.4645], ["F", "1a", 0.5324, 0.8489, 0.4355], ["F", "1a", 0.6546, 0.8001, 0.6428], ["F", "1a", 0.588, 0.4421, 0.3608], ["F", "1a", 0.745, 0.8418, 0.9067], ["F", "1a", 1.0288, 0.1523, 0.5576]], "relaxed_in": "r²SCAN+rVV10", "starting_structure": "a calculated one from the Alexandria database"}, "ground_state": {"method": "r²SCAN+rVV10", "program": "dft", "energy_above_hull_meV_per_atom": 56, "magnetic_order": "none"}, "notes_on_the_results": {"notes": ["Elastic constants, with the atoms free and no field: C₁₁ = 72.5, C₁₂ = 14.9, C₁₃ = 13.2, C₂₂ = 19.2, C₂₃ = 10.6, C₃₃ = 28.0, C₄₄ = 6.4, C₅₅ = 11.7 and C₆₆ = 7.9 GPa, among others.", "The longitudinal e is largest in size along (x, y, z) = (0.77, 0.16, 0.62), at −1.51 C/m². Of that, +0.31 comes from the electrons with the atoms held, and −1.82 from the atoms' shifts.", "A plate's most nearly longitudinal thickness vibration has a coupling k² of up to 42.1%, with the plate's normal along (x, y, z) = (0.14, 0.34, 0.93). Along it, the static permittivity with the cell held is 8.6, and the stiffness against stretching is 27 GPa. A shear thickness vibration's k² is too unsure to count as a result, since a small error in the forces would change it by more than a quarter.", "A clamped film's transverse coefficient e₃₁,f is too unsure to count as a result, since a small error in the forces would change it by more than a quarter.", "The strain coefficients d are too unsure to count one by one, since together they would change by more than a quarter with C₁₁, C₂₂, … C₆₆ each 1 GPa stiffer and the vibrations stiffer by their likely error. Most of that change comes from the vibrations, the lowest of which is at 31 cm⁻¹. So stiffened, the largest longitudinal d would be 53.3 pC/N, a plate's largest voltage coefficient g would be 407 mV m/N and the largest shear coefficient would be 68.9 pC/N. The hydrostatic coefficient, which is the polarisation that an equal pressure on all sides gives, is less sensitive, and is 32.1 pC/N in size.", "Those oversensitive figures came out as follows: the shear k² 21.4%, e₃₁,f 0.61 C/m², e₃₁,f²/ε 3.0 GPa, the largest longitudinal d 88.7 pC/N, a plate's largest g 554.6 mV m/N and the largest shear coefficient 165.5 pC/N.", "The remaining notes are on the crystal's structure and ground state.", "The crystal's relaxation moved far from the starting structure.", "Started from a learned potential's guess instead, DFT relaxes the crystal into another form, with space group P1 and 16.87 Å³ per atom, which is 11 meV per atom lower.", "Another structure of this formula, one from the Materials Project in space group P2_1/c, lies 21 meV per atom below the crystal."]}, "run_times": {"this_property": ["r²SCAN+rVV10 finite-difference Γ-point phonons with their ground state (19 atoms, 32 k-points): 7.7 min on 16 vCPUs (Intel Xeon).", "r²SCAN DFPT permittivity and Born charges with their ground state (19 atoms, 32 k-points, further k-points of its own for the field's response): 23 s on 16 vCPUs (AMD EPYC).", "r²SCAN+rVV10 single point with Berry-phase polarisation, 13 runs (19 atoms, 60 k-points): 12 to 35 s each on 16 vCPUs, summing to 4.6 min.", "Together these used 3.4 vCPU-hours."]}}